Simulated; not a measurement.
{"formula": "NpRu2RhB2", "space_group": "Cmmm", "property": "optical response and colour of a metal", "method": {"name": "r²SCAN", "program": "dft", "known_error": "In our tests on 21 metals, its reflectance near 633 nm missed the measured one by 4 percentage points in the median, but by 19 to 28 in copper, TiN and AuAl₂, and in an earlier test by 38 in VN."}, "notes": ["The spectrum is that of independent particles, without local fields or spin–orbit coupling. The free electrons' damping isn't calculated, but taken as 0.1 eV. The transitions between bands are smeared by 0.1 eV, and their lifetimes, which would smooth peaks and dips, are left out.", "A reflectance is a flat surface's at normal incidence, and the colour is that of its mirror reflection in daylight. They and ε are means over polarisations. The film is free-standing and has that mean ε, and the sunlight is AM1.5G. The sphere is far smaller than the wavelength, and a value for a range is a mean over photon energy. The dip is the lowest clear local minimum from 390 to 750 nm, and its place is only rough.", "These are the figures of the magnetic order that is given, and can change much with that order. The plasma energy and colour can be far off if the moments are false. Correlation, which makes the electrons of a narrow f band heavier, is left out, so the real plasma energies are probably lower. r²SCAN misplaces the f levels of Np, so the transitions from or to them are unreliable.", "The lowest plasmon is taken as the first energy at which ε₁ rises through zero with an ε₂ under 2, or under 5 if that zero is sharp. The strongest peak of energy loss can lie far higher. Over 8 eV ε₁ often grazes zero, so the plasmon can be many eV wide, and another zero could have counted. Its energy hasn't been tested against measurement.", "The remaining notes are on the crystal's structure and ground state.", "A partly filled 5f shell has several states in r²SCAN, and a calculation can end in one that is up to 0.1 eV per atom above the lowest, with another gap and another ranking of the magnetic orders. In our tests, r²SCAN's volumes for metals with moments on uranium, plutonium or americium ran from 6% too small to 15% too large.", "The ground state's moments on neptunium are the spins alone, without the orbital moments that spin–orbit coupling brings. The real moments on neptunium, and their order, may be quite different, and in many such metals they vanish.", "DFT can miss strong correlation in the 5f bands of neptunium, so the real states at the Fermi level may be quite different.", "r²SCAN can give a metal moments that are too large, or that the real one lacks, and can choose the wrong order."], "values": {"unscreened_plasma_energy_of_free_electrons_eV": 3.65, "least_unscreened_plasma_energy_over_polarisations_eV": 3.07, "polarisation_of_plasmon_and_onset": "along c", "lowest_plasmon_eV": 15.62, "interband_onset_eV": null, "reflectance_percent": {"450 nm": 48, "550 nm": 49, "633 nm": 55, "650 nm": 56}, "permittivity_at_633_nm": {"ε1": 1.6, "ε2": 24}, "dip_in_reflectance": {"wavelength_nm": 460, "reflectance_percent": 48}, "interband_ε2": {"0.5 eV": 53, "0.75 eV": 42, "1 eV": 32, "1.25 eV": 30, "1.5 eV": 28, "2 eV": 23, "3 eV": 19, "5 eV": 9.4}, "colour_CIELAB": {"L*": 76, "a*": 4, "b*": 3, "C*": 5}, "sunlight_absorbed_by_an_opaque_piece_percent": 44, "daylight_through_a_10_nm_film_percent": 23, "width_of_hyperbolic_range_eV": 0.0, "absorption_of_a_small_sphere_in_water_um2_per_um3": {"400 to 700 nm": 12, "700 to 1350 nm": 4.3}, "mean_interband_ε2_from_800_to_2500_nm": 36}, "structure": {"cell": {"a": 5.613, "b": 9.433, "c": 2.963}, "sites": [["Np", "2a", 0, 0, 0], ["Ru", "4f", 0.25, 0.25, 0.5], ["Rh", "2c", 0.5, 0, 0.5], ["B", "4i", 0, 0.3279, 0]], "relaxed_in": "r²SCAN", "starting_structure": "a guess, made by putting other elements into another crystal's structure, and relaxing or resizing it with learned potentials"}, "ground_state": {"method": "r²SCAN", "program": "dft", "energy_above_hull_meV_per_atom": 0, "magnetic_order": "ferromagnetic"}, "notes_on_the_results": {"notes": ["The free electrons' plasma energy is 3.65 eV (3.1 along a, 3.2 along b and 4.5 along c). The plasmon is given for light polarised along c, where the crystal conducts best. That polarisation's ε₁ first rises through zero at 1.30 eV, but with an ε₂ of 31 that is too damped to count as a plasmon. The lowest zero that is sharp, or has little loss, is the plasmon at 15.62 eV.", "For light polarised along c, the ε₂ of the transitions between bands is already over 1 at 0.3 eV, the lowest energy that is looked at, so no onset is given. A clear window, in which it stays under 1 just above the plasmon, is looked for only where the plasmon lies under 5 eV.", "At 633 nm, by axis, ε is 3.8 + 26i along a, −0.68 + 19i along b and 1.8 + 26i along c. Depending on the polarisation, it reflects 56% along a, 54% along b and 57% along c, a contrast of 3 points.", "The absorption of a small sphere of it in water has no strong, clear peak between 0.5 and 5 eV, but rises to 53 μm² per μm³ by 5 eV. The sphere's plasmon needs ε₁ near −3.5 and a small ε₂.", "From 5.63 eV to 7.17 eV, ε₁ is negative for one polarisation and positive for another, and that is the widest of several such stretches. But to count as hyperbolic it has to be larger in size than ε₂ in both, and no such range is 0.05 eV wide. Within that stretch it comes nearest at 6.18 eV, where ε is 0.57 + 7.3i along a, −0.50 + 6.6i along b and −0.51 + 8.5i along c."]}, "run_times": {"this_property": ["r²SCAN single point with independent-particle optics (6 atoms, 2,304 k-points, 53 empty bands, k·p interpolation between the k-points, spin-polarised): 29 min on 16 vCPUs (Intel Xeon)."]}}